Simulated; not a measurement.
{"formula": "Cu2Ag7", "space_group": "I4/mmm", "property": "relaxed structure and formation energy", "method": {"name": "r²SCAN", "program": "dft", "known_error": "On alloys and other crystals with few anions or none in our tests, it missed measured formation enthalpies by 0.05 eV per atom and volumes by 1.5% on average. Its competing phases and elements may have used any of our builds. Put on one zero, their energies agreed within 0.13 meV per atom in nine of ten, but about one magnetic run in fifty ended in another state."}, "notes": ["A learned potential took the relaxation's first steps, and DFT finished it. No distortion of lower symmetry was looked for, except any that an order of spins or orbitals brings, so the crystal may be unstable against one.", "The hull is built from a list of measured and predicted phases of these elements, in the same method. Most of those were relaxed by a learned potential and then loosely by DFT, which in a few left the potential's cell as it was.", "In our tests the cohesive energies of 22 transition metals missed by 0.4 eV per atom on average, and a compound carries its elements' errors in proportion.", "The states at the Fermi level are averaged over about 0.1 eV.", "A label such as Ag1 counts that element's sites, in the structure's order.", "The formation energy is relative to fcc Cu and fcc Ag."], "structure": {"cell": {"a": 2.888, "c": 34.489}, "sites": [["Cu", "4e", 0, 0, 0.1101], ["Ag", "2a", 0, 0, 0], ["Ag", "4e", 0, 0, 0.2202], ["Ag", "4e", 0, 0, 0.3397], ["Ag", "4e", 0, 0, 0.4401]], "relaxed_in": "r²SCAN", "before_relaxation": {"source": "a calculated one from the Open Quantum Materials Database", "space_group": "I4/mmm", "cell": {"a": 2.901, "c": 35.682}, "sites": [["Cu", "4e", 0, 0, 0.1109], ["Ag", "2a", 0, 0, 0], ["Ag", "4e", 0, 0, 0.2206], ["Ag", "4e", 0, 0, 0.3387], ["Ag", "4e", 0, 0, 0.4399]]}}, "values": {"formation_energy_eV_per_atom": 0.057, "energy_above_hull_meV_per_atom": 57, "cohesive_energy_eV_per_atom": 3.04, "band_gap_eV": 0.0, "states_at_fermi_level_per_eV_per_atom": 0.26, "unenhanced_sommerfeld_coefficient_mJ_per_K2_per_mol_of_atoms": 0.62, "density_g_per_cm3": 10.19, "volume_Å3_per_atom": 15.98, "magnetic_order": "none", "dimensions_of_bonding": 3, "is_polar": false, "nearest_neighbours_Å": {"Cu–Ag": 2.68, "Ag–Ag": 2.89}, "neighbours": {"Cu": "8 Ag at 2.68 Å and 4 Cu at 2.89 Å [cuboctahedron]", "Ag1": "12 Ag (4 at 2.89 and 8 at 2.90 Å) [cuboctahedron]", "Ag2": "12 Ag (4 at 2.89 and 8 at 2.90 Å) [cuboctahedron]", "Ag3": "4 Cu at 2.68 Å and 8 Ag (4 at 2.89 and 4 at 2.90 Å) [cuboctahedron]", "Ag4": "4 Cu at 2.68 Å and 8 Ag (4 at 2.89 and 4 at 2.90 Å) [cuboctahedron]"}, "lowest_mixture_of_other_formulas": [{"formula": "Ag", "share_of_atoms": 0.778}, {"formula": "Cu", "share_of_atoms": 0.222}], "energy_above_that_mixture_meV_per_atom": 57}, "notes_on_the_results": {"notes": ["Another structure of this formula, one from OQMD in space group I4/mmm too but with its atoms arranged differently, lies 21 meV per atom below the crystal. That structure has a formation energy of 0.036 eV per atom and 16.0 Å³ per atom, and is listed with 9 atoms in its primitive cell. On its own mesh of k-points, that structure's gap is zero in r²SCAN.", "No lower state came from starting with parallel spins."]}, "run_times": {"relaxation_and_ground_state": ["The learned potential PET-MAD, first guess at the structure, which DFT may not use (9 atoms): 14 s on 4 vCPUs (Intel Xeon).", "r²SCAN single point, 5 runs (9 atoms): from 8 s (225 k-points, light settings) to 16 s (576 k-points) on 4 vCPUs (AMD EPYC), summing to 64 s.", "r²SCAN relaxation (9 atoms, 324 k-points, 10 steps): 12 s on 16 vCPUs (AMD EPYC).", "r²SCAN single point with band energies (9 atoms, 400 k-points, bands at 176 k-points): 11 s on 16 vCPUs (AMD EPYC).", "Together these used 11 vCPU-minutes."]}}